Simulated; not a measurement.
{"title": "The residual resistivity of TiSi (FeB type) with vacancies on sites of Ti, 6.2 for each 100 of all its sites, which is 12% of its Ti sites", "composition, at.%": {"Ti": 46.7, "Si": 53.3}, "the perfect crystal": "TiSi (FeB type), Pnma (62)", "series": ["The residual resistivity of TiSi (FeB type) with vacancies on sites of Ti", "The residual resistivity of TiSi (FeB type) with defects, about 6 for each 100 of all the crystal's sites", "The residual resistivity of silicides with vacancies on sites of the other element, about 6 for each 100 of all the crystal's sites"], "method": "The Kubo–Greenwood formula, summed by our own script on the levels and velocities of plane-wave PAW DFT in VASP 6.6.1, in r²SCAN, PBEsol and LDA, all on structures that PBEsol relaxed at 400 eV on 2×2×2 k-points. Each method has one self-consistent run on each cell, on 8 other inequivalent k-points, at 400 eV, with a Gaussian smearing of 0.1 eV and the PBE PAW datasets Si and Ti_pv. The runs have no spin, and no moments were tried. A periodic cell conducts perfectly by itself, so each one's conductivity, as a mean over directions, was summed with an added scattering rate η of 0.1 to 0.5 eV (a Lorentzian's half width), and fitted to 1/(ρ + aη) + cη. The result is the cells' mean ρ, and the extrapolation is our own. The atoms are at rest, so it leaves out phonons, as well as grain boundaries, surfaces, spin–orbit coupling and localisation beyond the cell.", "structures found by": "Three supercells of different shapes each had 96 Ti and 96 Si sites. In each, 12 random Ti atoms were taken out. Each cell was shaken and relaxed on the learned potential PET-MAD, and PBEsol then relaxed its atoms and its cell. The disorder is frozen in, and wasn't annealed. We didn't calculate whether the crystal would hold so much, or would hold it in this form, so a real film may instead have other defects, clusters or a second phase.", "our tests": "We compared about 680 of our results with about 3 defects for each 100 sites, in PBEsol, with the dilute limit by another method and program, which they needn't match exactly. In hosts with ample carriers, about 530 defects with no spin gave a median of 0.99 times that limit, with four fifths between 0.78 and 1.22 times, and all between 0.3 and 2.5. Another 70 weak scatterers, whose limit is under 5 µΩ·cm, gave 0.8 to 2.3 times, and 34 that were run with spin 0.2 to 1.9. In semimetals and other hosts with few carriers, 46 gave 0.1 to 3.3 times. That leaves out the cases that we call unresolved and ten whose guests lay in another place, and no larger amount was compared. The functionals share these errors, so their spread is no bound on them.", "lab check": "This method narrowly passed its lab check on crystals. r²SCAN (or PBEsol, for three with moments) was off by a factor of 1.32 on average, where our limit for passing is 1.35, against the measured residual resistivities of 21 crystals with 2 to 26% of vacancies or solutes. It gave 0.6 to 1.3 times the measured value, but 3.5 times for one nitride whose perfect crystal is unstable. It put in the right order all ten pairs that differ only in amount, and whose measured values differ by over 20%. None had interstitials or exchanged atoms, and none was of NiAl, TiN, Ru, Mo, Rh or Ir.", "doubts": ["The perfect crystal should give zero, but gives 36 µΩ·cm in r²SCAN, 36 µΩ·cm in PBEsol and 36 µΩ·cm in LDA, as the fit can take low transitions between a crystal's own bands for scattering. This value may be too high by about as much.", "Some of these results are doubtful; see the notes after them."], "results": {"r²SCAN": {"the residual resistivity, in µΩ·cm": 182, "the same from each cell alone, µΩ·cm": [178, 186, 181], "the same from η of 0.2 to 0.6 eV, µΩ·cm": 186, "the same for the perfect crystal, which should give zero, µΩ·cm": 35.7, "states at the Fermi level, per eV and atom": 0.49, "the perfect crystal's states there": 0.24}, "PBEsol": {"the residual resistivity, in µΩ·cm": 180, "the same from each cell alone, µΩ·cm": [177, 182, 181], "the same from η of 0.2 to 0.6 eV, µΩ·cm": 184, "the same for the perfect crystal, which should give zero, µΩ·cm": 35.9, "states at the Fermi level, per eV and atom": 0.54, "the perfect crystal's states there": 0.27}, "LDA": {"the residual resistivity, in µΩ·cm": 181, "the same from each cell alone, µΩ·cm": [178, 183, 181], "the same from η of 0.2 to 0.6 eV, µΩ·cm": 185, "the same for the perfect crystal, which should give zero, µΩ·cm": 36.3, "states at the Fermi level, per eV and atom": 0.55, "the perfect crystal's states there": 0.28}}, "the methods' range, as % of their mean": 1, "the resistivity over the number of defects for each 100 of all the sites, µΩ·cm": {"r²SCAN": 29, "PBEsol": 29, "LDA": 29}, "each element's rough share of the states at the Fermi level within the atoms' spheres, in r²SCAN, %": {"Ti": 92, "Si": 8}, "the relaxed cells, in PBEsol": {"density, g/cm³": 4.05, "the perfect crystal's density, g/cm³": 4.34, "swelling over the perfect crystal with as many sites, % by volume (unsure by 0.5 points or more)": -1.3, "the largest principal strain of any cell against the perfect crystal, at equal volumes, % (unsure by up to 2 points)": 1.0, "rms move of the atoms from their sites, Å": 0.1, "shortest and typical distance from an atom of the first element to the nearest of the second, Å": {"Ti–Ti": [3.05, 3.14], "Ti–Si": [2.46, 2.53], "Si–Si": [2.29, 2.37]}}, "the first cell": {"vectors, Å": [[-12.995, 0.0, 0.025], [0.0, -14.265, -0.01], [-0.029, 0.01, 14.868]], "atoms, Å": [["Si", -2.86, -9.86, 4.24], ["Si", -3.55, -8.04, 0.71], ["Si", -0.15, -7.91, 1.73], ["Si", -6.21, -9.79, 3.19], ["Si", -3.13, -9.69, 9.06], ["Si", -3.58, -8.04, 5.68], ["Si", -0.18, -7.96, 6.69], ["Si", -6.1, -9.75, 8.16], ["Si", -2.97, -9.79, 14.03], ["Si", -3.25, -8.29, 10.87], ["Si", -0.3, -8.06, 11.63], ["Si", -6.3, -9.79, 13.04], ["Si", -2.87, -6.19, 4.27], ["Si", -3.55, -4.46, 0.76], ["Si", -0.18, -4.57, 1.69], ["Si", -6.21, -6.25, 3.2], ["Si", -2.91, -6.19, 9.23], ["Si", -3.51, -4.47, 5.74], ["Si", -0.26, -4.52, 6.53], ["Si", -6.13, -6.29, 8.33], ["Si", -3.02, -6.22, 14.14], ["Si", -3.69, -4.54, 10.65], ["Si", -0.37, -4.46, 11.57], ["Si", -6.25, -6.2, 13.08], ["Si", -2.86, -2.75, 4.25], ["Si", -3.54, -0.88, 0.75], ["Si", -0.25, -0.89, 1.82], ["Si", -6.21, -2.67, 3.24], ["Si", -2.86, -2.74, 9.28], ["Si", -3.52, -0.89, 5.65], ["Si", -0.26, -0.88, 6.77], ["Si", -6.35, -2.74, 8.29], ["Si", -3.0, -2.66, 14.17], ["Si", -3.63, -0.84, 10.63], ["Si", -0.33, -0.91, 11.67], ["Si", -6.3, -2.68, 13.08], ["Si", -2.85, -13.3, 4.25], ["Si", -3.53, -11.56, 0.72], ["Si", -0.32, -11.58, 1.74], ["Si", -6.21, -13.37, 3.21], ["Si", -3.05, -13.37, 9.19], ["Si", -3.48, -11.58, 5.7], ["Si", -0.26, -11.57, 6.65], ["Si", -6.17, -13.36, 8.3], ["Si", -3.0, -13.36, 14.11], ["Si", -3.47, -11.52, 10.63], ["Si", -0.3, -11.5, 11.61], ["Si", -6.24, -13.37, 13.12], ["Si", -9.46, -9.79, 4.26], ["Si", -10.16, -7.95, 0.72], ["Si", -6.79, -8.02, 1.74], ["Si", -12.82, -9.84, 3.26], ["Si", -9.71, -9.88, 9.02], ["Si", -10.13, -7.94, 5.68], ["Si", -6.67, -7.99, 6.73], ["Si", -12.59, -9.84, 8.25], ["Si", -9.49, -9.77, 14.15], ["Si", -10.15, -8.1, 10.55], ["Si", -6.73, -7.94, 11.55], ["Si", -12.75, -9.77, 13.15], ["Si", -9.46, -6.24, 4.2], ["Si", -10.16, -4.53, 0.72], ["Si", -6.79, -4.45, 1.77], ["Si", -12.79, -6.16, 3.4], ["Si", -9.35, -6.19, 9.23], ["Si", -10.14, -4.53, 5.69], ["Si", -6.8, -4.5, 6.82], ["Si", -12.85, -6.13, 8.23], ["Si", -9.53, -6.23, 14.13], ["Si", -10.01, -4.46, 10.66], ["Si", -6.77, -4.51, 11.52], ["Si", -12.73, -6.23, 13.15], ["Si", -9.46, -2.68, 4.28], ["Si", -10.05, -0.89, 0.75], ["Si", -6.8, -0.89, 1.77], ["Si", -12.85, -2.79, 3.3], ["Si", -9.35, -2.75, 9.21], ["Si", -10.02, -0.89, 5.72], ["Si", -6.75, -0.88, 6.78], ["Si", -12.87, -2.79, 8.22], ["Si", -9.51, -2.68, 14.19], ["Si", -10.03, -0.9, 10.6], ["Si", -6.73, -0.8, 11.6], ["Si", -12.75, -2.7, 13.15], ["Si", -9.47, -13.35, 4.25], ["Si", -10.02, -11.58, 0.73], ["Si", -6.8, -11.58, 1.75], ["Si", -12.81, -13.28, 3.29], ["Si", -9.66, -13.27, 9.13], ["Si", -10.03, -11.57, 5.76], ["Si", -6.77, -11.6, 6.76], ["Si", -12.58, -13.27, 8.19], ["Si", -9.5, -13.37, 14.14], ["Si", -10.2, -11.51, 10.63], ["Si", -6.74, -11.66, 11.57], ["Si", -12.75, -13.35, 13.1], ["Ti", -2.08, -9.75, 1.82], ["Ti", -4.38, -8.02, 3.12], ["Ti", -1.18, -8.03, 4.32], ["Ti", -5.37, -9.81, 0.59], ["Ti", -2.06, -9.76, 6.78], ["Ti", -1.19, -8.03, 9.2], ["Ti", -5.36, -9.85, 5.56], ["Ti", -4.48, -8.0, 13.02], ["Ti", -1.19, -7.98, 14.24], ["Ti", -5.37, -9.83, 10.57], ["Ti", -2.11, -6.26, 1.84], ["Ti", -4.41, -4.46, 3.14], ["Ti", -5.37, -6.24, 0.63], ["Ti", -2.16, -6.31, 6.85], ["Ti", -4.4, -4.41, 8.08], ["Ti", -5.36, -6.19, 5.57], ["Ti", -2.14, -6.26, 11.78], ["Ti", -4.46, -4.41, 13.06], ["Ti", -1.22, -4.45, 14.21], ["Ti", -2.08, -2.67, 1.83], ["Ti", -4.39, -0.88, 3.15], ["Ti", -1.14, -0.89, 4.36], ["Ti", -5.37, -2.67, 0.63], ["Ti", -2.11, -2.66, 6.82], ["Ti", -4.39, -0.95, 8.06], ["Ti", -1.16, -0.84, 9.27], ["Ti", -5.37, -2.7, 5.64], ["Ti", -2.15, -2.67, 11.8], ["Ti", -4.45, -0.91, 13.04], ["Ti", -1.17, -0.88, 14.26], ["Ti", -5.33, -2.65, 10.59], ["Ti", -2.1, -13.38, 1.82], ["Ti", -4.41, -11.59, 3.12], ["Ti", -5.35, -13.36, 0.64], ["Ti", -2.09, -13.38, 6.85], ["Ti", -4.4, -11.58, 8.04], ["Ti", -1.23, -11.61, 9.22], ["Ti", -5.35, -13.36, 5.6], ["Ti", -2.09, -13.36, 11.75], ["Ti", -4.46, -11.57, 13.0], ["Ti", -1.17, -11.58, 14.22], ["Ti", -8.61, -9.78, 1.84], ["Ti", -10.93, -8.03, 3.15], ["Ti", -7.64, -8.02, 4.35], ["Ti", -11.85, -9.82, 0.67], ["Ti", -8.53, -9.74, 6.78], ["Ti", -10.93, -7.91, 8.06], ["Ti", -7.75, -8.11, 9.23], ["Ti", -11.82, -9.79, 5.59], ["Ti", -8.62, -9.81, 11.74], ["Ti", -10.91, -8.01, 12.98], ["Ti", -7.67, -7.98, 14.21], ["Ti", -8.59, -6.23, 1.84], ["Ti", -10.88, -4.43, 3.12], ["Ti", -7.62, -4.47, 4.36], ["Ti", -8.57, -6.29, 6.82], ["Ti", -10.93, -4.45, 8.1], ["Ti", -8.66, -6.28, 11.78], ["Ti", -10.92, -4.44, 13.0], ["Ti", -7.68, -4.46, 14.26], ["Ti", -11.85, -6.24, 10.57], ["Ti", -8.62, -2.69, 1.87], ["Ti", -10.93, -0.9, 3.15], ["Ti", -7.65, -0.88, 4.37], ["Ti", -11.86, -2.68, 0.69], ["Ti", -8.6, -2.68, 6.79], ["Ti", -10.94, -0.97, 8.1], ["Ti", -7.73, -0.83, 9.27], ["Ti", -11.82, -2.66, 5.64], ["Ti", -8.61, -2.66, 11.8], ["Ti", -10.92, -0.89, 13.02], ["Ti", -7.69, -0.88, 14.24], ["Ti", -11.84, -2.69, 10.57], ["Ti", -8.61, -13.37, 1.85], ["Ti", -10.88, -11.57, 3.11], ["Ti", -7.63, -11.58, 4.33], ["Ti", -11.86, -13.35, 0.64], ["Ti", -8.56, -13.38, 6.81], ["Ti", -7.75, -11.53, 9.24], ["Ti", -11.81, -13.38, 5.62], ["Ti", -8.66, -13.35, 11.75], ["Ti", -10.92, -11.57, 13.05], ["Ti", -7.68, -11.59, 14.22], ["Ti", -11.89, -13.41, 10.61]]}, "notes_on_the_results": {"doubts": ["The perfect crystal has few or slow carriers, which so few k-points sample poorly, so with few or weak defects the value may be off severalfold."]}, "run_times": ["relaxations with the learned potential PET-MAD, and not DFT, 4 runs (180 to 192 atoms): 18 to 41 s each on 4 vCPUs (AMD EPYC, Intel Xeon).", "PBEsol relaxation, in VASP, 5 runs (180 to 192 atoms): 1,229 to 3,798 s each on 32 vCPUs (AMD EPYC, Intel Xeon).", "r²SCAN single point with optical matrix elements, in VASP, 6 runs (180 to 192 atoms): 1,556 to 3,626 s each on 32 vCPUs (AMD EPYC, Intel Xeon).", "PBEsol single point with optical matrix elements, in VASP, 6 runs (180 to 192 atoms): 1,622 to 2,271 s each on 32 vCPUs (AMD EPYC, Intel Xeon).", "LDA single point with optical matrix elements, in VASP, 6 runs (180 to 192 atoms): 1,323 to 2,069 s each on 32 vCPUs (AMD EPYC, Intel Xeon)."]}